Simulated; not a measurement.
{"formula": "SrFe3O(PO4)3", "space_group": "P2_1/m", "property": "phonon spectrum", "method": {"name": "harmonic phonons by finite displacements in r²SCAN+U", "program": "The DFT code for the forces and phonopy 4.13 for the interpolation, with our own scripts for the force constants and sums", "known_error": "In our tests of r²SCAN on magnetic insulators, mostly with a U, the highest optical frequency at Γ, without any longitudinal shift, was typically 1% from the measured one and at worst 35% (17 crystals), and the entropy, which lacks the spins' part, up to 22% too low (4)."}, "notes": ["The force constants are from frozen waves at 8 distinct wavevectors, on a superlattice that is at least 12 Å across.", "The LO–TO splitting is from Born charges and ε∞ found by perturbation theory with PBEsol+U, on the crystal as relaxed in PBEsol+U, with a U of 3.5 eV on Fe, so the longitudinal modes and the highest frequency are less sure than the rest.", "The optical frequencies at Γ are without the shift of the longitudinal modes.", "The sums over the modes are given whether or not the crystal survives to each temperature, and leave out anharmonicity, thermal expansion and the spins' part.", "The forces are those of its calculated ferrimagnetic order at 0 K.", "An instability between the calculated wavevectors could be missed, as could a weak one to a uniform strain.", "The Debye temperature is that of a Debye spectrum with the same mean frequency, and can lie far from the usual one, which rests on the sound waves.", "The dispersion's lines are in the reciprocal axes of the conventional cell, and run from Γ up to the wave that doubles the primitive cell. A point with * is interpolated, which is least sure for the lowest branches, and can make a real mode imaginary. At ζ = 0 the longitudinal modes have their shift for that direction. Only the lowest and the highest modes are listed, and … stands for the rest.", "Wavevectors q are in the reciprocal axes of the conventional cell.", "The remaining notes are on the crystal's structure and ground state.", "In our tests on oxides, the gap in r²SCAN with a U missed measured ones by 0.5 eV on average, and was about as often too wide as too narrow.", "r²SCAN+U can choose the wrong magnetic order, or give one to a crystal that really has none."], "caution": "The crystal's structure or ground state is in some doubt; see the notes after the results.", "values": {"has_imaginary_modes": false, "highest_frequency_cm-1": 1224, "optical_frequencies_at_gamma_cm-1": [64, 80, 81, 87, 89, 110, 111, 111, 116, 124, 124, 126, 129, 133, 141, 148, 149, 154, 154, 163, 169, 176, 177, 181, 185, 193, 199, 201, 203, 207, 215, 216, 219, 228, 231, 244, 247, 250, 252, 258, 266, 279, 281, 287, 299, 307, 315, 316, 318, 318, 325, 329, 330, 333, 334, 344, 354, 361, 370, 371, 375, 377, 388, 391, 406, 412, 441, 445, 458, 464, 485, 520, 521, 527, 529, 534, 539, 551, 553, 564, 570, 577, 590, 593, 597, 597, 604, 630, 639, 645, 651, 660, 674, 931, 947, 968, 970, 974, 974, 985, 992, 1000, 1007, 1017, 1031, 1036, 1036, 1038, 1040, 1062, 1062, 1080, 1084, 1097, 1105, 1165, 1175], "highest_longitudinal_frequency_at_gamma_cm-1": 1224, "frequencies_at_zone_boundary_cm-1": {"q = (1/2, 0, 1/2)": [32, 58, 66, 74, 76, 78, 79, 83, 91, 106, 106, 111, 117, 124, 132, 133, 140, 145, 149, 154, 157, 164, 166, 166, 172, 175, 180, 185, 187, 191, 194, 201, 212, 215, 218, 218, 226, 231, 244, 245, 246, 250, 256, 264, 264, 284, 289, 300, 311, 314, 318, 320, 321, 336, 343, 344, 354, 355, 357, 358, 364, 372, 372, 373, 380, 385, 393, 402, 415, 440, 440, 455, 469, 488, 509, 522, 525, 530, 536, 538, 550, 553, 565, 569, 580, 585, 588, 603, 621, 625, 630, 646, 649, 651, 663, 664, 935, 951, 970, 971, 972, 980, 987, 991, 1001, 1002, 1020, 1033, 1037, 1037, 1040, 1043, 1060, 1075, 1076, 1079, 1103, 1145, 1162, 1209], "q = (1/2, 0, 0)": [40, 56, 64, 67, 69, 76, 76, 85, 87, 106, 107, 115, 116, 128, 133, 134, 141, 144, 144, 149, 152, 158, 163, 164, 172, 182, 186, 187, 189, 191, 197, 209, 212, 215, 216, 217, 231, 236, 236, 243, 246, 252, 254, 269, 272, 282, 294, 307, 312, 317, 319, 320, 322, 332, 335, 344, 344, 351, 352, 358, 358, 369, 369, 375, 380, 388, 392, 402, 415, 439, 441, 455, 468, 486, 509, 529, 529, 530, 536, 537, 550, 553, 565, 568, 578, 585, 588, 603, 621, 630, 633, 638, 649, 656, 663, 663, 936, 950, 970, 971, 972, 977, 986, 990, 1000, 1005, 1017, 1032, 1034, 1036, 1044, 1044, 1060, 1066, 1076, 1082, 1136, 1138, 1149, 1199], "q = (0, 0, 1/2)": [40, 42, 62, 62, 70, 80, 96, 97, 100, 101, 113, 114, 114, 124, 130, 132, 133, 140, 141, 150, 157, 164, 166, 171, 172, 179, 181, 182, 190, 190, 199, 205, 210, 216, 219, 221, 226, 226, 241, 246, 251, 252, 255, 268, 274, 286, 292, 302, 310, 312, 316, 317, 320, 331, 334, 334, 345, 351, 356, 361, 369, 373, 374, 379, 380, 386, 393, 402, 412, 442, 446, 458, 464, 485, 519, 521, 526, 528, 537, 541, 551, 552, 566, 569, 577, 585, 592, 597, 605, 608, 634, 634, 653, 659, 664, 679, 936, 947, 970, 974, 975, 981, 990, 993, 1008, 1014, 1019, 1035, 1037, 1037, 1040, 1046, 1062, 1072, 1078, 1093, 1096, 1103, 1166, 1222], "q = (1/2, 1/2, 0)": [61, 61, 87, 87, 93, 93, 108, 108, 114, 114, 121, 121, 132, 132, 143, 143, 147, 147, 159, 159, 167, 167, 177, 177, 184, 184, 195, 195, 201, 201, 205, 205, 221, 221, 226, 226, 240, 240, 254, 254, 259, 259, 265, 265, 278, 278, 288, 288, 296, 296, 307, 307, 318, 318, 336, 336, 337, 337, 348, 348, 365, 365, 369, 369, 386, 386, 405, 405, 437, 437, 450, 450, 478, 478, 510, 510, 521, 521, 534, 534, 553, 553, 565, 565, 583, 583, 600, 600, 631, 631, 635, 635, 650, 650, 666, 666, 939, 939, 959, 959, 984, 984, 992, 992, 998, 998, 1031, 1031, 1045, 1045, 1052, 1052, 1057, 1057, 1097, 1097, 1129, 1129, 1169, 1169], "q = (1/2, 1/2, 1/2)": [65, 65, 83, 83, 97, 97, 103, 103, 114, 114, 122, 122, 130, 130, 145, 145, 154, 154, 158, 158, 170, 170, 176, 176, 181, 181, 191, 191, 202, 202, 207, 207, 217, 217, 227, 227, 241, 241, 247, 247, 256, 256, 264, 264, 273, 273, 291, 291, 298, 298, 315, 315, 324, 324, 336, 336, 340, 340, 347, 347, 366, 366, 367, 367, 388, 388, 402, 402, 440, 440, 450, 450, 479, 479, 509, 509, 519, 519, 530, 530, 556, 556, 562, 562, 584, 584, 602, 602, 627, 627, 641, 641, 647, 647, 666, 666, 938, 938, 958, 958, 984, 984, 992, 992, 999, 999, 1031, 1031, 1045, 1045, 1051, 1051, 1064, 1064, 1092, 1092, 1127, 1127, 1172, 1172], "q = (0, 1/2, 1/2)": [77, 77, 91, 91, 101, 101, 104, 104, 112, 112, 125, 125, 133, 133, 140, 140, 148, 148, 163, 163, 168, 168, 169, 169, 182, 182, 199, 199, 202, 202, 209, 209, 218, 218, 223, 223, 236, 236, 247, 247, 257, 257, 262, 262, 279, 279, 294, 294, 305, 305, 312, 312, 321, 321, 326, 326, 336, 336, 346, 346, 366, 366, 373, 373, 380, 380, 399, 399, 446, 446, 453, 453, 476, 476, 518, 518, 521, 521, 534, 534, 553, 553, 564, 564, 585, 585, 601, 601, 606, 606, 641, 641, 656, 656, 664, 664, 939, 939, 959, 959, 984, 984, 990, 990, 1006, 1006, 1030, 1030, 1047, 1047, 1054, 1054, 1076, 1076, 1082, 1082, 1134, 1134, 1158, 1158], "q = (0, 1/2, 0)": [79, 79, 82, 82, 91, 91, 107, 107, 116, 116, 128, 128, 132, 132, 137, 137, 149, 149, 156, 156, 166, 166, 179, 179, 183, 183, 197, 197, 201, 201, 208, 208, 215, 215, 234, 234, 237, 237, 250, 250, 261, 261, 273, 273, 284, 284, 286, 286, 304, 304, 306, 306, 320, 320, 325, 325, 330, 330, 346, 346, 364, 364, 371, 371, 380, 380, 402, 402, 444, 444, 451, 451, 478, 478, 520, 520, 522, 522, 535, 535, 555, 555, 566, 566, 586, 586, 598, 598, 605, 605, 645, 645, 653, 653, 663, 663, 940, 940, 961, 961, 984, 984, 990, 990, 1004, 1004, 1030, 1030, 1043, 1043, 1051, 1051, 1080, 1080, 1085, 1085, 1136, 1136, 1154, 1154]}, "dispersion_cm-1": {"(ζ, 0, 0)": {"ζ = 0": [0, 0, 0, 64, 81, 82, 87, 89, 110, 111, 111, 116, 124, 125, 126, 129, 133, "…", 1097, 1105, 1142, 1165, 1176], "ζ = 1/4*": [34, 40, 44, 66, 68, 78, 84, 86, 104, 106, 109, 116, 121, 124, 130, "…", 1084, 1124, 1142, 1152, 1191], "ζ = 1/2": [40, 56, 64, 67, 69, 76, 76, 85, 87, 106, 107, 115, 116, 128, 133, "…", 1082, 1136, 1138, 1149, 1199]}, "(0, ζ, 0)": {"ζ = 0": [0, 0, 0, 64, 80, 85, 87, 89, 111, 111, 111, 116, 124, 124, 126, 129, 133, "…", 1097, 1105, 1122, 1165, 1175], "ζ = 1/4*": [43, 47, 82, 83, 89, 96, 102, 104, 107, 110, 112, 118, 119, 130, 137, "…", 1094, 1111, 1135, 1156, 1168], "ζ = 1/2": [79, 79, 82, 82, 91, 91, 107, 107, 116, 116, 128, 128, 132, 132, 137, 137, 149, 149, 156, 156, 166, 166, 179, 179, 183, 183, 197, 197, 201, 201, "…", 1051, 1051, 1080, 1080, 1085, 1085, 1136, 1136, 1154, 1154]}, "(0, 0, ζ)": {"ζ = 0": [0, 0, 0, 64, 81, 81, 87, 89, 110, 111, 111, 116, 124, 125, 126, 129, 133, "…", 1090, 1097, 1105, 1165, 1218], "ζ = 1/4*": [25, 25, 54, 63, 73, 76, 90, 92, 104, 106, 113, 114, 122, 125, 126, "…", 1091, 1096, 1104, 1165, 1220], "ζ = 1/2": [40, 42, 62, 62, 70, 80, 96, 97, 100, 101, 113, 114, 114, 124, 130, 132, "…", 1093, 1096, 1103, 1166, 1222]}}, "density_of_states": {"bin_width_cm-1": 100, "percent_of_modes": [6, 19, 15, 16, 6, 11, 7, 0, 0, 7, 10, 3, 0]}, "mean_frequency_cm-1": 466, "mean_frequency_by_element_cm-1": {"Sr": 134, "Fe": 251, "P": 641, "O": 501}, "debye_temperature_of_the_mean_frequency_K": 894, "widest_gap_cm-1": 252, "branch_groups": [{"branches": 74, "range_cm-1": [0, 488], "kinetic_energy_percent": {"O": 60, "Fe": 23}}, {"branches": 6, "range_cm-1": [509, 542], "kinetic_energy_percent": {"O": 79, "P": 19}}, {"branches": 4, "range_cm-1": [550, 570], "kinetic_energy_percent": {"O": 73, "P": 24}}, {"branches": 12, "range_cm-1": [577, 679], "kinetic_energy_percent": {"O": 74, "P": 22}}, {"branches": 24, "range_cm-1": [931, 1224], "kinetic_energy_percent": {"O": 70, "P": 29}}], "zero_point_energy_meV_per_atom": 86.7, "vibrational_free_energy_meV_per_atom": {"50 K": 87, "100 K": 85, "200 K": 77, "298 K": 63, "600 K": -14, "1000 K": -167}, "vibrational_entropy_J_per_K_mol_atoms": {"50 K": 1.1, "100 K": 4.2, "200 K": 11.1, "298 K": 17.1, "600 K": 30.7, "1000 K": 42.4}, "isochoric_heat_capacity_J_per_K_mol_atoms": {"50 K": 2.5, "100 K": 6.9, "200 K": 13.1, "298 K": 16.8, "600 K": 21.8, "1000 K": 23.7}, "isochoric_specific_heat_at_298_K_J_per_g_K": 0.604, "mean_on_site_force_constant_N_per_m": {"Sr": 116, "Fe": 262, "P": 995, "O": 333}, "rms_displacement_along_one_axis_at_298_K_Å": {"Sr": 0.091, "Fe": 0.076, "P": 0.074, "O": 0.101}, "rms_displacement_along_one_axis_at_0_K_Å": {"Sr": 0.042, "Fe": 0.04, "P": 0.04, "O": 0.059}, "rms_displacement_by_axis_at_298_K_Å": {"Sr": {"a": 0.1, "b": 0.086, "c": 0.086}, "Fe": {"a": 0.084, "b": 0.066, "c": 0.077}, "P": {"a": 0.085, "b": 0.065, "c": 0.069}, "O": {"a": 0.109, "b": 0.096, "c": 0.096}}}, "structure": {"cell": {"a": 7.594, "b": 6.377, "c": 10.347, "beta": 99.67}, "sites": [["Sr", "2e", 0.3326, 0.25, 0.7983], ["Fe", "2a", 0, 0, 0], ["Fe", "2e", 0.3474, 0.25, 0.1974], ["Fe", "2e", 0.7883, 0.25, 0.44], ["P", "2e", 0.2156, 0.25, 0.4807], ["P", "2e", 0.6857, 0.25, 0.1148], ["P", "2e", 0.7453, 0.25, 0.7626], ["O", "2e", 0.0236, 0.25, 0.4042], ["O", "2e", 0.1228, 0.25, 0.0904], ["O", "2e", 0.3475, 0.25, 0.3861], ["O", "2e", 0.494, 0.25, 0.0395], ["O", "2e", 0.6497, 0.25, 0.2584], ["O", "2e", 0.7973, 0.25, 0.6271], ["O", "2e", 0.9215, 0.25, 0.8662], ["O", "4f", 0.2097, 0.5527, 0.9097], ["O", "4f", 0.2467, 0.0594, 0.5745], ["O", "4f", 0.3686, 0.5613, 0.2119]], "relaxed_in": "r²SCAN+U (U = 2.5 eV on Fe)", "starting_structure": "a measured one from the Crystallography Open Database"}, "ground_state": {"method": "r²SCAN+U", "program": "dft", "energy_above_hull_meV_per_atom": 0, "magnetic_order": "ferrimagnetic", "kind_of_order_is_decided_in_this_method": false}, "notes_on_the_results": {"notes": ["The zone's boundary is listed only where a wave doubles the cell. The softest mode there has 43% of its kinetic energy on O, 33% on Fe and 20% on P, and moves the atoms mostly along a.", "The remaining notes are on the crystal's structure and ground state.", "The magnetic order is undecided, since the lowest states are too close to rank with confidence."]}, "run_times": {"this_property": ["r²SCAN+U single point, 313 runs (spin-polarised): from 27 s (40 atoms, 64 k-points) to 3.2 min (80 atoms, 32 k-points) on 16 vCPUs, summing to 9.7 h.", "PBEsol+U single point (40 atoms, 18 k-points, spin-polarised): 22 s on 4 vCPUs (AMD EPYC).", "PBEsol+U single point (40 atoms, 80 k-points, spin-polarised): 34 s on 16 vCPUs (AMD EPYC).", "PBEsol+U relaxation (40 atoms, 18 k-points, spin-polarised, 7 steps): 31 s on 16 vCPUs (AMD EPYC).", "PBEsol+U single point with band energies, 2 runs (40 atoms, 80 k-points, spin-polarised): 56 s (bands at 63 k-points) and 65 s (bands at 62 k-points) on 16 vCPUs (AMD EPYC).", "PBEsol+U DFPT permittivity and Born charges with their ground state (40 atoms, 36 k-points, further k-points of its own for the field's response, spin-polarised): 2.8 min on 16 vCPUs (AMD EPYC).", "phonopy, phonon spectrum and thermal properties from given force constants (40 atoms): 13 s on 4 vCPUs (AMD EPYC).", "phonopy, phonon density of states from given force constants (40 atoms): 5 s on 4 vCPUs (AMD EPYC).", "phonopy, phonon dispersion from given force constants (40 atoms): 2 s on 4 vCPUs (AMD EPYC).", "Together these used 157 vCPU-hours."]}}